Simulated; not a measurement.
{"formula": "Ba8RhPd2In", "space_group": "P2/m", "property": "relaxed structure and formation energy", "method": {"name": "r²SCAN", "program": "dft", "known_error": "On alloys and other crystals with few anions or none in our tests, it missed measured formation enthalpies by 0.05 eV per atom and volumes by 1.5% on average. Its competing phases and elements may have used any of our builds. Put on one zero, their energies agreed within 0.13 meV per atom in nine of ten, but about one magnetic run in fifty ended in another state."}, "notes": ["DFT took every step of the relaxation. No distortion of lower symmetry was looked for, except any that an order of spins or orbitals brings, so the crystal may be unstable against one.", "The hull is built from a list of measured and predicted phases of these elements, in the same method. Most of those were relaxed by a learned potential and then loosely by DFT, which in a few left the potential's cell as it was.", "In our tests the cohesive energies of 22 transition metals missed by 0.4 eV per atom on average, and a compound carries its elements' errors in proportion.", "The states at the Fermi level are averaged over about 0.1 eV.", "A label such as Ba1 counts that element's sites, in the structure's order.", "Our list of phases has no other structure of this formula, so none was compared."], "caution": "Some of these results are doubtful; see the notes after them.", "structure": {"cell": {"a": 7.566, "b": 9.809, "c": 7.626, "beta": 91.48}, "sites": [["Ba", "2m", 0.2755, 0, 0.6914], ["Ba", "2n", 0.2966, 0.5, 0.6612], ["Ba", "4o", 0.2179, 0.2212, 0.181], ["Rh", "1a", 0, 0, 0], ["Pd", "2l", 0.5, 0.2418, 0.5], ["In", "1b", 0, 0.5, 0]], "relaxed_in": "r²SCAN", "before_relaxation": {"source": "a calculated one from the Alexandria database", "space_group": "P2/m", "cell": {"a": 7.572, "b": 9.854, "c": 7.696, "beta": 91.16}, "sites": [["Ba", "2m", 0.2666, 0, 0.6806], ["Ba", "2n", 0.288, 0.5, 0.6546], ["Ba", "4o", 0.2269, 0.2227, 0.1736], ["Rh", "1a", 0, 0, 0], ["Pd", "2l", 0.5, 0.2435, 0.5], ["In", "1b", 0, 0.5, 0]]}}, "values": {"formation_energy_eV_per_atom": -0.336, "energy_above_hull_meV_per_atom": 68, "cohesive_energy_eV_per_atom": 3.03, "band_gap_eV": 0.0, "states_at_fermi_level_per_eV_per_atom": 0.56, "unenhanced_sommerfeld_coefficient_mJ_per_K2_per_mol_of_atoms": 1.33, "density_g_per_cm3": 4.49, "volume_Å3_per_atom": 47.15, "magnetic_order": "ferromagnetic", "kind_of_order_is_decided_in_this_method": false, "net_moment_μB_per_formula_unit": 0.76, "dimensions_of_bonding": 3, "is_polar": false, "nearest_neighbours_Å": {"Ba–Rh": 3.04, "Ba–Pd": 3.2, "Ba–In": 3.46}, "neighbours": {"Ba1": "1 Rh at 3.18 Å and 2 Pd at 3.28 Å", "Ba2": "2 Pd at 3.22 Å, 1 In at 3.47 Å and 1 Ba at 3.99 Å", "Ba3": "1 Rh at 3.04 Å, 1 Pd at 3.20 Å and 1 In at 3.46 Å", "Rh": "6 Ba (4 at 3.04 and 2 at 3.18 Å) [octahedron]", "Pd": "6 Ba (2 at 3.20, 2 at 3.22 and 2 at 3.28 Å) [octahedron, angles 76 to 98°]", "In": "6 Ba (4 at 3.46 and 2 at 3.47 Å) [octahedron, angles 76 to 104°]"}, "lowest_mixture_of_other_formulas": [{"formula": "Ba5Pd2In", "space_group": "I4/mcm", "share_of_atoms": 0.667, "formation_energy_eV_per_atom": -0.494, "structure_is_from": "Alexandria"}, {"formula": "Ba3Rh", "space_group": "C2/m", "share_of_atoms": 0.333, "formation_energy_eV_per_atom": -0.224, "structure_is_by_analogy": true}], "energy_above_that_mixture_meV_per_atom": 68}, "notes_on_the_results": {"notes": ["Started from a learned potential's guess instead, DFT relaxes the crystal into another form, which isn't clearly lower.", "The formation energy is relative to bcc Ba, fcc Rh, fcc Pd (ferromagnetic in r²SCAN, unlike the real metal; the moments lower that metal by about 10 meV per Pd atom) and tetragonal In.", "The magnetic order is undecided, since no order with opposed spins was tried. DFT often gives a metal weak moments that the real one lacks, so this one's may not be real."]}, "run_times": {"relaxation_and_ground_state": ["The learned potential PET-MAD, first guess at the structure, which DFT may not use (12 atoms): 13 s on 4 vCPUs (Intel Xeon).", "r²SCAN single point, 4 runs (12 atoms): from 12 s (72 k-points, light settings) to 48 s (3×3×3 k-mesh, spin-polarised) on 4 vCPUs (AMD EPYC), summing to 1.9 min.", "r²SCAN single point, 3 runs (12 atoms, 72 k-points, spin-polarised, light settings): 16 to 32 s each on 16 vCPUs (AMD EPYC), summing to 64 s.", "r²SCAN relaxation, 7 runs (12 atoms): from 19 s (216 k-points, 2 steps) to 95 s (160 k-points, spin-polarised, 2 steps) on 16 vCPUs (AMD EPYC), summing to 5.3 min.", "r²SCAN single point with band energies (12 atoms, 160 k-points, bands at 158 k-points, spin-polarised): 2.0 min on 16 vCPUs (AMD EPYC).", "Together these used 2.4 vCPU-hours."]}}